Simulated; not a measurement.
{"material": "amorphous La₀.₆Ba₀.₄O₁.₃ on Ge", "family": "amorphous insulators on silicon, germanium and other cubic channels", "design": {"channel": "Ge", "host": "La", "guest": "Ba", "share": 0.4, "nitrogen": 0}, "what": "one periodic stack of amorphous La₀.₆Ba₀.₄O₁.₃ and Ge(001), with two interfaces", "formula": "Ba19La28Ge88O77", "method": "A stack is periodic, with two abrupt interfaces on Ge(001), and has no native oxide, interlayer, hydrogen or fixed charge. The insulator has just enough extra anions to take the electrons of the faces' cut bonds. The insulator was melted and quenched between the faces by the learned potential PET-MAD, with every mass set to 25 u, under restraints that keep the channel whole, its back bonds free of anions, the anions apart and the film unpolarised. Then r²SCAN relaxed it for up to about eight steps at one k-point, with the channel's inner planes held, and lined up the two sides by the potentials at their atoms. The insulator's edges are medians over 6 cells of the glass alone, which PET-MAD quenched and r²SCAN relaxed. They are from PBE0 with 1/ε∞ of exact exchange, in one snapshot of PET-MAD's zero-point and 300 K vibrations. The channel's edges are HSE06's at r²SCAN's lattice, with the valence edge raised as spin–orbit coupling raises r²SCAN's. The code is our DFT code, but for the channel's lattice and spin–orbit shift and the glass's ε∞, which are VASP's.", "check_against_measurements": {"summary": "This method failed its check, against internal photoemission from one group on 12 channels and photoemission from seven groups on silicon. Between channels, a change in the insulator's conduction edge over the channel's valence edge was 0.68 eV off (root mean square), where 0.5 was allowed and predicting no change gives 0.70. A change of insulator was 0.69 eV off for electrons, against 0.64, and 0.87 for holes, against 0.92. Without silica, both were about twice as far off as predicting no change. Against internal photoemission, the conduction edges of insulators other than silica lay 0.5 eV too low on silicon, on average, and 0.5 eV too high on germanium. Barriers for holes were 0.7 eV too high on average, and Al₂O₃'s and HfO₂'s on silicon 0.9 to 2.3 eV too high. Nine of the alloy channels weren't compared, SiGe among them. The channel's gap, which the barrier for electrons subtracts, is unchecked, as are the density, the permittivity and the bonds.", "properties": {}}, "caveats": ["The potential feels no long-range field, and it sets where the ions near the interface end up, and so the interface's dipole. Melting eight pairs again in r²SCAN moved their mean barriers by up to 0.7 eV, and the standard errors leave that out.", "A stack has a gap if r²SCAN gives it over 0.3 eV at its one k-point. The others are averaged in, and the mean is unsound if they are the majority.", "By our own rule, a cell is partly crystallised if its cations' strongest Bragg peak is over half a perfect crystal's. Glassy ones have 0.15 to 0.4 of it, and some lie between.", "The hybrid's gaps of these glasses can miss those of real films by about 2 eV either way. Silica's is 9.9 eV against a measured 8.9 (Afanas'ev and Stesmans, 2000)."], "against_photoemission": "This very pair wasn't compared. In the check's Hf₂La₂O₇ on Ge, the insulator's conduction edge over the channel's valence edge is 0.71 eV above one group's measured value, and the barrier for holes is 0.65 eV below what follows from that group's gap of the insulator. This design may miss by another amount.", "this_stack": {"electron_barrier_ev": 1.855, "hole_barrier_ev": 2.036, "r2scan_gap_at_one_k_point_ev": 0.97}, "mean_of_all_stacks": {"electron_barrier_ev": 2.365, "hole_barrier_ev": 1.526, "percent_with_a_gap": 50.0}, "partly_crystallised": false, "strongest_bragg_peak_of_the_cations": 0.491, "mean_atom_of_the_channel_faces": {"bonds_to_insulator_anions": 2.0, "bonds_to_insulator_cations": 0.0, "bonds_along_the_face": 0.0, "share_with_under_four_bonds": 0.0}, "largest_force_left_ev_angstrom": 0.234, "quench_ps": 13.8, "structure_from_learned_potential": {"lattice_angstrom": [[11.361, 0.0, 0.0], [0.0, 11.361, 0.0], [0.0, 0.0, 35.471]], "sites_fractional": [["Ge", 0.0124, 0.0215, 0.3989], ["Ge", 0.238, 0.2355, 0.4014], ["Ge", 0.9768, 0.4938, 0.4032], ["Ge", 0.2713, 0.7785, 0.4043], ["Ge", 0.484, 0.9902, 0.3958], ["Ge", 0.7677, 0.2845, 0.4042], ["Ge", 0.5273, 0.5374, 0.4007], ["Ge", 0.7414, 0.7437, 0.3953], ["Ge", 0.1255, 0.3841, 0.3648], ["Ge", 0.3721, 0.1302, 0.3587], ["Ge", 0.126, 0.8764, 0.3617], ["Ge", 0.3761, 0.6358, 0.3625], ["Ge", 0.6279, 0.3858, 0.3618], ["Ge", 0.8695, 0.1365, 0.3623], ["Ge", 0.6246, 0.8794, 0.358], ["Ge", 0.8746, 0.6223, 0.3583], ["Ge", 0.0033, 0.2557, 0.3223], ["Ge", 0.249, 0.0007, 0.3201], ["Ge", 0.002, 0.7509, 0.3211], ["Ge", 0.2519, 0.5037, 0.3231], ["Ge", 0.5037, 0.2551, 0.3216], ["Ge", 0.7531, 0.0057, 0.321], ["Ge", 0.5001, 0.7521, 0.3198], ["Ge", 0.75, 0.5007, 0.3191], ["Ge", 0.125, 0.125, 0.2802], ["Ge", 0.375, 0.375, 0.2802], ["Ge", 0.125, 0.625, 0.2802], ["Ge", 0.375, 0.875, 0.2802], ["Ge", 0.625, 0.125, 0.2802], ["Ge", 0.875, 0.375, 0.2802], ["Ge", 0.625, 0.625, 0.2802], ["Ge", 0.875, 0.875, 0.2802], ["Ge", 0.0, 0.0, 0.2402], ["Ge", 0.25, 0.25, 0.2402], ["Ge", 0.0, 0.5, 0.2402], ["Ge", 0.25, 0.75, 0.2402], ["Ge", 0.5, 0.0, 0.2402], ["Ge", 0.75, 0.25, 0.2402], ["Ge", 0.5, 0.5, 0.2402], ["Ge", 0.75, 0.75, 0.2402], ["Ge", 0.125, 0.375, 0.2002], ["Ge", 0.375, 0.125, 0.2002], ["Ge", 0.125, 0.875, 0.2002], ["Ge", 0.375, 0.625, 0.2002], ["Ge", 0.625, 0.375, 0.2002], ["Ge", 0.875, 0.125, 0.2002], ["Ge", 0.625, 0.875, 0.2002], ["Ge", 0.875, 0.625, 0.2002], ["Ge", 0.0, 0.25, 0.1601], ["Ge", 0.25, 0.0, 0.1601], ["Ge", 0.0, 0.75, 0.1601], ["Ge", 0.25, 0.5, 0.1601], ["Ge", 0.5, 0.25, 0.1601], ["Ge", 0.75, 0.0, 0.1601], ["Ge", 0.5, 0.75, 0.1601], ["Ge", 0.75, 0.5, 0.1601], ["Ge", 0.125, 0.125, 0.1201], ["Ge", 0.375, 0.375, 0.1201], ["Ge", 0.125, 0.625, 0.1201], ["Ge", 0.375, 0.875, 0.1201], ["Ge", 0.625, 0.125, 0.1201], ["Ge", 0.875, 0.375, 0.1201], ["Ge", 0.625, 0.625, 0.1201], ["Ge", 0.875, 0.875, 0.1201], ["Ge", 0.0055, 0.995, 0.078], ["Ge", 0.2514, 0.2469, 0.078], ["Ge", 0.0033, 0.4967, 0.0803], ["Ge", 0.2497, 0.75, 0.0797], ["Ge", 0.499, 0.9984, 0.0789], ["Ge", 0.7501, 0.2519, 0.0797], ["Ge", 0.4995, 0.5016, 0.0784], ["Ge", 0.7512, 0.7484, 0.0786], ["Ge", 0.1248, 0.3728, 0.0386], ["Ge", 0.3751, 0.1215, 0.0366], ["Ge", 0.1284, 0.8648, 0.0362], ["Ge", 0.371, 0.6263, 0.0388], ["Ge", 0.6293, 0.3813, 0.0384], ["Ge", 0.8765, 0.1237, 0.0408], ["Ge", 0.6165, 0.864, 0.0386], ["Ge", 0.8844, 0.624, 0.0403], ["Ge", 0.9816, 0.2645, 0.9993], ["Ge", 0.276, 0.9677, 0.9964], ["Ge", 0.0199, 0.7184, 0.9954], ["Ge", 0.2327, 0.5157, 0.9993], ["Ge", 0.5188, 0.241, 0.9994], ["Ge", 0.7278, 0.0141, 0.0054], ["Ge", 0.4812, 0.7526, 0.9946], ["Ge", 0.7759, 0.492, 0.9993], ["O", 0.9966, 0.992, 0.5883], ["O", 0.2407, 0.4433, 0.6582], ["O", 0.701, 0.2456, 0.4469], ["Ba", 0.6581, 0.1357, 0.9164], ["O", 0.0481, 0.1154, 0.7095], ["La", 0.9249, 0.3975, 0.9127], ["O", 0.7193, 0.3543, 0.902], ["O", 0.6393, 0.5396, 0.6259], ["O", 0.1265, 0.6138, 0.9757], ["O", 0.7675, 0.3135, 0.7278], ["Ba", 0.0689, 0.1593, 0.4832], ["O", 0.4627, 0.4596, 0.712], ["O", 0.2963, 0.4618, 0.9581], ["O", 0.8929, 0.4754, 0.7919], ["O", 0.5497, 0.1396, 0.5085], ["Ba", 0.8551, 0.6662, 0.8314], ["O", 0.3342, 0.8079, 0.5455], ["O", 0.4389, 0.3934, 0.5197], ["O", 0.2096, 0.1294, 0.6245], ["O", 0.6316, 0.1838, 0.8407], ["O", 0.9167, 0.7585, 0.5167], ["O", 0.1163, 0.2231, 0.7933], ["O", 0.5468, 0.4157, 0.8008], ["Ba", 0.7068, 0.6836, 0.4916], ["O", 0.9546, 0.7739, 0.9551], ["O", 0.4126, 0.0952, 0.7759], ["O", 0.5353, 0.0531, 0.4374], ["La", 0.7145, 0.9913, 0.8329], ["Ba", 0.6048, 0.1207, 0.5739], ["La", 0.9352, 0.2141, 0.5784], ["Ba", 0.6126, 0.5758, 0.7504], ["La", 0.2904, 0.7818, 0.6859], ["O", 0.3798, 0.8881, 0.4173], ["La", 0.014, 0.9936, 0.6557], ["O", 0.0218, 0.2247, 0.9527], ["Ba", 0.1173, 0.5751, 0.6193], ["O", 0.6262, 0.1271, 0.9905], ["O", 0.4448, 0.7126, 0.7751], ["La", 0.7816, 0.691, 0.6511], ["La", 0.0725, 0.4109, 0.8251], ["O", 0.6658, 0.8943, 0.515], ["La", 0.2189, 0.9536, 0.5812], ["O", 0.124, 0.1283, 0.4125], ["O", 0.9172, 0.2944, 0.8561], ["La", 0.3924, 0.1064, 0.6559], ["La", 0.4516, 0.5833, 0.832], ["La", 0.8414, 0.8983, 0.5569], ["Ba", 0.7308, 0.7756, 0.9255], ["Ba", 0.2624, 0.2363, 0.9324], ["O", 0.1795, 0.6306, 0.7203], ["La", 0.5651, 0.4804, 0.9229], ["O", 0.9224, 0.1894, 0.6408], ["O", 0.9365, 0.5703, 0.6579], ["O", 0.7731, 0.9738, 0.9601], ["Ba", 0.5578, 0.2432, 0.7388], ["O", 0.4659, 0.3328, 0.6006], ["O", 0.8865, 0.3756, 0.4212], ["Ba", 0.9883, 0.9867, 0.9397], ["O", 0.2175, 0.0801, 0.528], ["O", 0.0805, 0.3538, 0.5908], ["O", 0.1514, 0.3657, 0.8861], ["Ba", 0.0238, 0.1006, 0.8461], ["O", 0.2928, 0.2229, 0.7031], ["O", 0.5486, 0.6298, 0.5413], ["Ba", 0.6659, 0.9852, 0.6668], ["O", 0.7504, 0.3038, 0.5787], ["O", 0.8474, 0.0869, 0.5256], ["O", 0.2861, 0.2559, 0.4481], ["Ba", 0.2026, 0.7357, 0.7893], ["La", 0.9286, 0.2307, 0.7514], ["La", 0.2615, 0.4492, 0.7333], ["O", 0.5739, 0.9293, 0.8852], ["O", 0.639, 0.5672, 0.8645], ["La", 0.5956, 0.4388, 0.5654], ["O", 0.0604, 0.3822, 0.7219], ["La", 0.7157, 0.0455, 0.4757], ["O", 0.8827, 0.0539, 0.7896], ["O", 0.3115, 0.0692, 0.8766], ["O", 0.7508, 0.5499, 0.9542], ["La", 0.2175, 0.5559, 0.9019], ["O", 0.6366, 0.6429, 0.4175], ["O", 0.3998, 0.466, 0.8828], ["O", 0.244, 0.5051, 0.7985], ["O", 0.4778, 0.4898, 0.4447], ["O", 0.4287, 0.9916, 0.599], ["O", 0.7004, 0.8389, 0.6042], ["La", 0.4851, 0.9095, 0.7563], ["La", 0.1155, 0.2805, 0.6629], ["La", 0.3818, 0.9002, 0.8981], ["O", 0.6621, 0.9855, 0.7362], ["La", 0.8404, 0.8768, 0.7485], ["O", 0.3869, 0.6753, 0.6337], ["Ba", 0.7535, 0.3437, 0.6563], ["O", 0.9765, 0.9851, 0.4464], ["O", 0.5757, 0.1895, 0.6639], ["La", 0.4958, 0.7766, 0.5865], ["La", 0.7191, 0.3667, 0.8356], ["O", 0.3126, 0.718, 0.8677], ["O", 0.2186, 0.0126, 0.9531], ["O", 0.8072, 0.8032, 0.4359], ["O", 0.4464, 0.9269, 0.6885], ["Ba", 0.3641, 0.6019, 0.4994], ["Ba", 0.2821, 0.2767, 0.5646], ["O", 0.3864, 0.8684, 0.9759], ["La", 0.4893, 0.2852, 0.4676], ["O", 0.2223, 0.7486, 0.4504], ["Ba", 0.3886, 0.9653, 0.4928], ["O", 0.9746, 0.7314, 0.7723], ["O", 0.7775, 0.6723, 0.7147], ["La", 0.2202, 0.0993, 0.7494], ["O", 0.4958, 0.2815, 0.9518], ["O", 0.8588, 0.9694, 0.8771], ["O", 0.529, 0.6904, 0.9521], ["O", 0.8658, 0.8797, 0.6771], ["O", 0.1669, 0.8544, 0.6416], ["O", 0.2591, 0.8995, 0.7422], ["Ba", 0.4044, 0.2289, 0.8349], ["O", 0.8769, 0.3758, 0.9842], ["La", 0.9625, 0.5715, 0.7298], ["La", 0.0068, 0.7737, 0.4613], ["La", 0.442, 0.4801, 0.6491], ["O", 0.0066, 0.5523, 0.8758], ["O", 0.0051, 0.579, 0.4428], ["O", 0.7177, 0.8198, 0.7975]]}, "structure_after_r2scan": {"lattice_angstrom": [[11.361, 0.0, 0.0], [0.0, 11.361, 0.0], [0.0, 0.0, 35.471]], "sites_fractional": [["Ge", 0.0137, 0.0193, 0.3984], ["Ge", 0.2374, 0.232, 0.3999], ["Ge", 0.9763, 0.4886, 0.4006], ["Ge", 0.2723, 0.7747, 0.4041], ["Ge", 0.4831, 0.986, 0.3968], ["Ge", 0.7683, 0.2798, 0.403], ["Ge", 0.5274, 0.531, 0.4006], ["Ge", 0.7399, 0.7404, 0.3944], ["Ge", 0.1265, 0.3808, 0.3636], ["Ge", 0.3734, 0.1256, 0.3586], ["Ge", 0.1262, 0.8737, 0.3618], ["Ge", 0.3763, 0.6312, 0.3629], ["Ge", 0.6285, 0.3824, 0.3614], ["Ge", 0.8695, 0.1317, 0.3621], ["Ge", 0.6237, 0.878, 0.3581], ["Ge", 0.8731, 0.62, 0.3572], ["Ge", 0.002, 0.2532, 0.3218], ["Ge", 0.248, 0.9988, 0.3198], ["Ge", 0.0015, 0.7497, 0.3204], ["Ge", 0.2517, 0.5024, 0.322], ["Ge", 0.5027, 0.2529, 0.321], ["Ge", 0.7516, 0.0036, 0.3203], ["Ge", 0.4988, 0.7501, 0.3198], ["Ge", 0.7484, 0.4989, 0.3182], ["Ge", 0.125, 0.125, 0.2802], ["Ge", 0.375, 0.375, 0.2802], ["Ge", 0.125, 0.625, 0.2802], ["Ge", 0.375, 0.875, 0.2802], ["Ge", 0.625, 0.125, 0.2802], ["Ge", 0.875, 0.375, 0.2802], ["Ge", 0.625, 0.625, 0.2802], ["Ge", 0.875, 0.875, 0.2802], ["Ge", 0.0, 0.0, 0.2402], ["Ge", 0.25, 0.25, 0.2402], ["Ge", 0.0, 0.5, 0.2402], ["Ge", 0.25, 0.75, 0.2402], ["Ge", 0.5, 0.0, 0.2402], ["Ge", 0.75, 0.25, 0.2402], ["Ge", 0.5, 0.5, 0.2402], ["Ge", 0.75, 0.75, 0.2402], ["Ge", 0.125, 0.375, 0.2002], ["Ge", 0.375, 0.125, 0.2002], ["Ge", 0.125, 0.875, 0.2002], ["Ge", 0.375, 0.625, 0.2002], ["Ge", 0.625, 0.375, 0.2002], ["Ge", 0.875, 0.125, 0.2002], ["Ge", 0.625, 0.875, 0.2002], ["Ge", 0.875, 0.625, 0.2002], ["Ge", 0.0, 0.25, 0.1601], ["Ge", 0.25, 0.0, 0.1601], ["Ge", 0.0, 0.75, 0.1601], ["Ge", 0.25, 0.5, 0.1601], ["Ge", 0.5, 0.25, 0.1601], ["Ge", 0.75, 0.0, 0.1601], ["Ge", 0.5, 0.75, 0.1601], ["Ge", 0.75, 0.5, 0.1601], ["Ge", 0.125, 0.125, 0.1201], ["Ge", 0.375, 0.375, 0.1201], ["Ge", 0.125, 0.625, 0.1201], ["Ge", 0.375, 0.875, 0.1201], ["Ge", 0.625, 0.125, 0.1201], ["Ge", 0.875, 0.375, 0.1201], ["Ge", 0.625, 0.625, 0.1201], ["Ge", 0.875, 0.875, 0.1201], ["Ge", 0.0031, 0.9974, 0.0793], ["Ge", 0.2501, 0.2481, 0.0792], ["Ge", 0.0016, 0.4974, 0.0814], ["Ge", 0.2523, 0.7473, 0.0806], ["Ge", 0.4983, 0.9989, 0.0791], ["Ge", 0.7504, 0.2502, 0.0805], ["Ge", 0.4999, 0.5014, 0.0791], ["Ge", 0.7501, 0.7488, 0.0795], ["Ge", 0.1226, 0.3738, 0.0402], ["Ge", 0.3711, 0.1224, 0.0377], ["Ge", 0.1268, 0.8657, 0.04], ["Ge", 0.3712, 0.6231, 0.0382], ["Ge", 0.63, 0.3794, 0.0401], ["Ge", 0.874, 0.1228, 0.0406], ["Ge", 0.6174, 0.8646, 0.0389], ["Ge", 0.8801, 0.6224, 0.0419], ["Ge", 0.9791, 0.2669, 0.0011], ["Ge", 0.265, 0.9706, 0.999], ["Ge", 0.018, 0.7229, 0.0002], ["Ge", 0.2258, 0.5153, 0.9998], ["Ge", 0.5186, 0.2396, 0.0023], ["Ge", 0.7252, 0.0139, 0.0045], ["Ge", 0.4773, 0.7587, 0.9952], ["Ge", 0.7746, 0.4876, 0.001], ["O", 0.0015, 0.951, 0.5886], ["O", 0.2388, 0.4063, 0.6549], ["O", 0.7035, 0.2385, 0.4456], ["Ba", 0.6145, 0.1151, 0.9143], ["O", 0.0451, 0.0818, 0.7108], ["La", 0.9318, 0.3594, 0.9096], ["O", 0.7188, 0.3262, 0.9021], ["O", 0.6384, 0.5143, 0.6246], ["O", 0.1228, 0.6209, 0.9803], ["O", 0.7627, 0.281, 0.727], ["Ba", 0.0873, 0.1476, 0.4837], ["O", 0.463, 0.4209, 0.71], ["O", 0.2758, 0.4546, 0.958], ["O", 0.8899, 0.4302, 0.7914], ["O", 0.5605, 0.1329, 0.5095], ["Ba", 0.8508, 0.6321, 0.8306], ["O", 0.3303, 0.7786, 0.5457], ["O", 0.439, 0.3773, 0.5189], ["O", 0.213, 0.1146, 0.621], ["O", 0.6328, 0.1483, 0.8403], ["O", 0.9134, 0.7418, 0.5145], ["O", 0.1236, 0.1793, 0.7949], ["O", 0.54, 0.3719, 0.8003], ["Ba", 0.7018, 0.6721, 0.4896], ["O", 0.9491, 0.7821, 0.9615], ["O", 0.4141, 0.0479, 0.7775], ["O", 0.535, 0.048, 0.4383], ["La", 0.7129, 0.9544, 0.8328], ["Ba", 0.6007, 0.1065, 0.5778], ["La", 0.94, 0.1924, 0.577], ["Ba", 0.6211, 0.5216, 0.7481], ["La", 0.292, 0.7401, 0.687], ["O", 0.3821, 0.8813, 0.4179], ["La", 0.0121, 0.9643, 0.6558], ["O", 0.0226, 0.2183, 0.9562], ["Ba", 0.1142, 0.5282, 0.6134], ["O", 0.6188, 0.1227, 0.9918], ["O", 0.4438, 0.6618, 0.7715], ["La", 0.786, 0.653, 0.65], ["La", 0.0718, 0.3679, 0.8227], ["O", 0.6614, 0.8822, 0.5126], ["La", 0.2188, 0.9285, 0.5793], ["O", 0.1238, 0.1266, 0.4114], ["O", 0.9177, 0.2492, 0.855], ["La", 0.3777, 0.0461, 0.6568], ["La", 0.452, 0.5456, 0.8287], ["La", 0.8372, 0.875, 0.5564], ["Ba", 0.7398, 0.7667, 0.9259], ["Ba", 0.2704, 0.2214, 0.9336], ["O", 0.1792, 0.5906, 0.7226], ["La", 0.5726, 0.4605, 0.9197], ["O", 0.9298, 0.1662, 0.6401], ["O", 0.9398, 0.5275, 0.6568], ["O", 0.7623, 0.9743, 0.9585], ["Ba", 0.5559, 0.1893, 0.7358], ["O", 0.4842, 0.3118, 0.598], ["O", 0.8869, 0.3712, 0.4188], ["Ba", 0.9779, 0.9875, 0.9388], ["O", 0.2315, 0.0568, 0.5267], ["O", 0.0824, 0.3378, 0.5753], ["O", 0.1481, 0.3307, 0.8849], ["Ba", 0.0164, 0.0503, 0.8421], ["O", 0.2945, 0.179, 0.704], ["O", 0.55, 0.6115, 0.5401], ["Ba", 0.6616, 0.9396, 0.6654], ["O", 0.7582, 0.2815, 0.5802], ["O", 0.8512, 0.0663, 0.527], ["O", 0.2859, 0.2532, 0.4463], ["Ba", 0.199, 0.6987, 0.7895], ["La", 0.9246, 0.198, 0.7513], ["La", 0.2707, 0.4155, 0.7359], ["O", 0.5883, 0.8853, 0.8844], ["O", 0.6404, 0.531, 0.8607], ["La", 0.6066, 0.4208, 0.5632], ["O", 0.0677, 0.3469, 0.7263], ["La", 0.7235, 0.0394, 0.4765], ["O", 0.8819, 0.0157, 0.7884], ["O", 0.3847, 0.0584, 0.8916], ["O", 0.7278, 0.5484, 0.9588], ["La", 0.2175, 0.5267, 0.8967], ["O", 0.6334, 0.6409, 0.4159], ["O", 0.4002, 0.4352, 0.8829], ["O", 0.2477, 0.4674, 0.8017], ["O", 0.4853, 0.4804, 0.4449], ["O", 0.4301, 0.9587, 0.5972], ["O", 0.7031, 0.8043, 0.6031], ["La", 0.4931, 0.8624, 0.7572], ["La", 0.1216, 0.244, 0.6668], ["La", 0.4034, 0.8603, 0.9016], ["O", 0.6609, 0.9592, 0.7353], ["La", 0.8371, 0.8401, 0.7471], ["O", 0.3763, 0.6388, 0.6314], ["Ba", 0.7479, 0.3095, 0.655], ["O", 0.9795, 0.9805, 0.4456], ["O", 0.5645, 0.1378, 0.6605], ["La", 0.4928, 0.7464, 0.5875], ["La", 0.7191, 0.3297, 0.8343], ["O", 0.316, 0.6912, 0.8671], ["O", 0.1976, 0.0108, 0.9573], ["O", 0.8065, 0.798, 0.4349], ["O", 0.4561, 0.8695, 0.6897], ["Ba", 0.3603, 0.5818, 0.4998], ["Ba", 0.2916, 0.2539, 0.5647], ["O", 0.3794, 0.8759, 0.9798], ["La", 0.4908, 0.271, 0.4673], ["O", 0.2216, 0.7391, 0.4493], ["Ba", 0.4128, 0.9411, 0.4969], ["O", 0.9712, 0.6954, 0.7721], ["O", 0.7775, 0.6359, 0.7132], ["La", 0.2218, 0.0553, 0.7504], ["O", 0.4913, 0.2847, 0.9559], ["O", 0.8622, 0.9148, 0.875], ["O", 0.5161, 0.7118, 0.9501], ["O", 0.87, 0.8427, 0.6771], ["O", 0.1986, 0.8712, 0.6482], ["O", 0.2626, 0.8569, 0.7433], ["Ba", 0.405, 0.1989, 0.8331], ["O", 0.8791, 0.3793, 0.984], ["La", 0.9658, 0.5348, 0.7284], ["La", 0.0067, 0.7653, 0.46], ["La", 0.4407, 0.4476, 0.6473], ["O", 0.0047, 0.5188, 0.8742], ["O", 0.007, 0.574, 0.4398], ["O", 0.7042, 0.7876, 0.7945]]}, "definitions": "The barrier for holes is the channel's valence edge less the insulator's, and that for electrons is the insulator's conduction edge less the channel's. By our own rule, the glass's valence edge passes over one filled level for every 20 anions, which in oxides usually puts it 0.2 to 0.7 eV under the highest, and with nitrogen can put it further. Its conduction edge passes over up to as many empty levels that are spread over fewer than ten atoms.", "run_times": ["r²SCAN and HSE06 on the channel's crystal in our DFT code (8 atoms): 44 s on 16 vCPUs (Intel Xeon).", "melt, quench and vibrations of the glass with PET-MAD, 6 runs (92 atoms): 1,150 to 1,596 s each on 4 vCPUs (AMD EPYC).", "r²SCAN relaxation of the glass in our DFT code, 6 runs (92 atoms): 134 to 683 s each on 16 vCPUs (AMD EPYC, Intel Xeon).", "levels of the glass in our DFT code, once with HSE06 and twice with dielectric-dependent PBE0, 6 runs (92 atoms): 277 to 799 s each on 16 vCPUs (AMD EPYC, Intel Xeon).", "melt and quench of the insulator on the channel with PET-MAD, 10 runs (212 atoms): 581 to 972 s each on 16 vCPUs (AMD EPYC, Intel Xeon).", "r²SCAN relaxation of the stack in our DFT code, 10 runs (212 atoms): 430 to 1,170 s each on 16 vCPUs (AMD EPYC, Intel Xeon)."]}